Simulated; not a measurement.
{"formula": "Pr2(HPO3)3·H2O", "space_group": "P2_1/c", "property": "point defect", "of": {"defect": "N on O's site", "site": ["O", "4e", 0.3447, 0.1165, 0.7973]}, "method": {"name": "r²SCAN supercell at one k-point, searched from several starting structures in PBEsol, relaxed in VASP, given its energies by single points in our DFT code, corrected for its size, and set against HSE06's band edges", "program": "VASP 6.6.1 for the supercells' structures, with our DFT code for their energies, our DFT code for the band edges and the permittivity, and pydefect 0.10.1 for the correction", "known_error": "Twenty-four acceptors' levels were 0.26 eV from measured ones on average, and mostly too deep; formation energies were 0.5 eV off for Schottky and Frenkel pairs, nearly all in halides, and a like calculation of neutral oxygen vacancies was 0.8 eV off. All those tests but the oxygen vacancies' had VASP's energies for the supercells, and not our DFT code's. The cells weren't relaxed again in our DFT code, which would usually change the energies only slightly. A capture's relaxation and emission peak are more sensitive to that."}, "notes": ["Aligned by the mean electrostatic potential, HSE06's valence-band top lies 0.79 eV below r²SCAN's, and its conduction-band bottom 0.37 eV above r²SCAN's, whose gap is 6.26 eV with the supercell's settings. The 4f electrons of Pr are held in the core, so any band edge, level or trapping that they would bring is left out. Unless it is said below, a deep level stays put while those edges move, so its depth changes by that edge's shift.", "The remaining notes are on the crystal's structure and ground state.", "Pr is calculated as trivalent, with its 4f electrons held in the core, so their moment and levels are left out. Its PAW file is pslibrary's, regenerated with an added f projector that was set by agreement with VASP.", "The gap in r²SCAN is usually too narrow, but the 4f levels that are left out, above all Pr's and Tb's, can really lie inside a wide gap, and make the real one narrower still."], "caution": "Some of these results are doubtful; see the notes after them.", "values": {"host_band_gap_eV": 7.43, "stable_charges": [1, 0, -1], "transition_levels": [{"charges": "+1/0", "above_valence_band_eV": 2.27, "below_conduction_band_eV": 5.15}, {"charges": "0/-1", "above_valence_band_eV": 3.3, "below_conduction_band_eV": 4.13}], "formation_energy_with_fermi_level_at_valence_band_top_eV": {"+1": null, "0": 3.5, "-1": 6.8}, "formation_energy_with_fermi_level_in_mid_gap_eV": 3.08, "growth_for_these_energies": {"chemical_potentials_from_elements_at_0_K_eV": {"N": -2.34, "O": -3.19}, "in_equilibrium_with": ["the phases into which the crystal would decompose, in its place", "solid PH₃ from our own calculations", "solid (H₃PO₄)₂·H₂O from the Materials Project", "solid PrPO₄ from the Materials Project", "solid NH₄(H₃PO₄)(H₂PO₄) from the Materials Project"]}, "unpaired_electrons": {"+1": null, "0": 1, "-1": 0}, "capture_of_a_carrier": {"charge_before": 0, "captures": "electron", "zero_phonon_line_eV": 4.13, "relaxation_energy_eV": 1.44, "mean_phonon_energy_meV": null, "huang_rhys_factor": null, "classical_barrier_to_nonradiative_capture_eV": null, "emission_peak_if_radiative_eV": 2.69, "emission_width_at_300_K_eV": 0.82}}, "structure": {"cell": {"a": 9.634, "b": 8.048, "c": 13.611, "beta": 113.51}, "sites": [["Pr", "4e", 0.0903, 0.2129, 0.4619], ["Pr", "4e", 0.317, 0.0791, 0.2676], ["H", "4e", 0.1439, 0.7453, 0.3339], ["H", "4e", 0.2784, 0.0713, 0.8298], ["H", "4e", 0.3053, 0.7294, 0.5213], ["H", "4e", 0.3603, 0.0307, 0.7515], ["H", "4e", 0.5026, 0.6077, 0.4794], ["P", "4e", 0.0446, 0.6159, 0.3289], ["P", "4e", 0.2678, 0.6953, 0.1001], ["P", "4e", 0.4447, 0.2489, 0.0542], ["O", "4e", 0.0571, 0.1682, 0.1142], ["O", "4e", 0.0609, 0.0885, 0.2895], ["O", "4e", 0.1398, 0.0362, 0.8797], ["O", "4e", 0.1444, 0.5641, 0.0446], ["O", "4e", 0.1924, 0.6718, 0.6435], ["O", "4e", 0.3362, 0.1894, 0.1052], ["O", "4e", 0.3447, 0.1165, 0.7973], ["O", "4e", 0.3431, 0.1557, 0.4529], ["O", "4e", 0.4115, 0.6185, 0.181], ["O", "4e", 0.4179, 0.6597, 0.8707]], "relaxed_in": "r²SCAN", "starting_structure": "a measured one from the Crystallography Open Database"}, "ground_state": {"method": "r²SCAN", "program": "our DFT code", "energy_above_hull_meV_per_atom": 29, "magnetic_order_without_4f_moments": "none"}, "notes_on_the_results": {"notes": ["Charges from +1 to −1 were calculated, in a supercell of 160 atoms whose images lie 12.6 Å apart. There, at one mean-value k-point, away from Γ, VASP relaxed ten defect structures with PBEsol, and then, with r²SCAN, the best at each charge that the defect held. A relaxation stops, often at its first step in the second functional, once it is predicted to gain under 4 meV more in the first or 8 meV in the second, and that gain is counted. One that runs out of steps may have up to 50 meV left. The size correction (after Kumagai and Oba) uses a static permittivity of 6.5 to 7.5 by axis. Of three sites it is on the one that is lowest at a charge of −1, by 0.10 and 0.72 eV in PBEsol. Its other charges were started only there, and on another site its levels may differ. Of the ten sites that O has, only three were calculated.", "The formation energies and levels are from single points in our DFT code with r²SCAN, at the same k-point, on the structures that VASP relaxed: the perfect cell's and the defect's at charges of +1, 0 and −1. The elements' energies are our DFT code's too, as the chemical potentials are. The structures, the spins, the orbitals that decide which states count and the relaxation that follows a capture are VASP's. So are r²SCAN's own gap and band edges above, and the energy by which the perfect crystal traps a carrier, which therefore compares only roughly with the energies here. Our DFT code holds the 4f electrons of Pr in the core too, with an f projector that was set by agreement with VASP.", "At a charge of −1, it has 2 H at 1.02 Å, where O had 2 H at 0.98 Å, and lies 1.1 Å off the site, and one H atom has moved 1.8 Å off its site. At a charge of 0, with one unpaired electron and 91% of the atoms' spin on one N, it has 2 H at 1.03 Å, where O had 2 H at 0.98 Å. At a charge of +1, it has 2 H at 1.03 Å, where O had 2 H at 0.98 Å, and lies 1.0 Å off the site, and one H atom has moved 1.8 Å off its site.", "By these energies the crystal can't form from H₂ and O₂ at 1000 K and 1 bar (−0.71 eV for H and −1.10 eV for O), so, of the growths that its competing phases allow, the one that needs the least of those gases is taken, whether or not it is the best. These energies put the crystal 29 meV per atom above its competing phases of other formulas, which is within the functional's error, so it is taken as level with them, which narrows the chemical potentials' range or fixes them.", "At a charge of 0 the defect can capture an electron from the conduction-band bottom, which frees 4.13 eV. The atoms then rearrange, by 8.4 amu^½ Å in mass-weighted distance, and give 1.44 eV to phonons, so the emission peaks at 2.69 eV. Of that relaxation, 0.36 eV is the correction for the cell's size, mostly for the ions' polarisation beyond it. The motion and its forces are only those within the cell. An atom moves by 1.5 Å or more, so that distance is too long if a like site lies nearer. By the forces that set off that motion, the phonons' mean energy is 74 meV, and so the Huang–Rhys factor is 19. That makes the band 0.77 eV wide at half its height in the cold, and 0.82 eV at 300 K. The two states' parabolas cross 1.3 eV up, which is the classical barrier to capture without light. Any error in HSE06's gap passes into these energies. One pair of parabolas doesn't describe so long a move, so the phonons' energy, the Huang–Rhys factor and the barrier can't be trusted. The electron is taken from its band's edge, though by this method it first traps itself in this crystal, by 0.98 eV, which would lower the zero-phonon line by as much. In our tests in GaN, this method's emission peaks were 0.15 to 0.9 eV too low.", "With the Fermi level less than 0.63 eV below the conduction-band bottom its energy is below zero, so it would form until it had pushed the Fermi level back.", "Only the nearest neighbours are listed, so longer bonds may be left out. HSE06 often makes so wide a gap too narrow, by a few tenths of an eV or, in the widest, by over 2 eV, so levels may lie further from one edge or both than is given, and one just inside the true gap may be missed. The edges' error also passes into the formation energies of charged states, and of those with a shallow or localised carrier.", "With two or more holes, this defect may have a lower structure than the search found, since the atoms around it can then bond or move in more ways than were tried. So the values that this is likeliest to change aren't given, and the others are for the structures that were found."]}, "run_times": {"this_property": ["Our DFT code, r²SCAN single point, 5 runs: from 16 s (80 atoms, 12 k-points) to 3.5 min (160 atoms, 1 k-point, spin-polarised) on 16 vCPUs (Intel Xeon), summing to 9.8 min.", "Our DFT code, HSE06 single point with band energies (80 atoms, 9 k-points, bands at 2 k-points): 4.7 min on 32 vCPUs (Intel Xeon).", "Our DFT code, r²SCAN single point with band energies (80 atoms, 24 k-points, bands at 4 k-points): 43 s on 16 vCPUs (Intel Xeon).", "Our DFT code, r²SCAN DFPT Γ-point phonons, permittivity and Born charges with their ground state (80 atoms, 12 k-points): 75 min on 16 vCPUs (AMD EPYC).", "pydefect, finite-size charge corrections, 11 runs: 2 to 4 s each on 4 vCPUs (AMD EPYC), summing to 33 s.", "Its runs, timed or not, include those on the perfect crystal, and any on an element, but not those behind its hull of competing phases."]}}